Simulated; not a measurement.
{"formula": "ScPdSb", "space_group": "F-43m", "property": "point defect", "of": {"defect": "Te on Sb's site"}, "method": {"name": "HSE06 supercell at one k-point, with the atoms held where r²SCAN left them after a search in PBEsol, and corrected for its size", "program": "VASP 6.6.1, with our DFT code for the band gap and the permittivities, our DFT code for the step to the valence-band top, and pydefect 0.10.1 for the correction", "known_error": "Twenty donors' levels were 0.13 eV from measured ones on average, but the eight deeper than 0.1 eV were 0.3 off and the worst 1.2. Any check of this hybrid's levels against measurement, here or in the notes, used r²SCAN's step from the supercell's highest filled level to the valence-band top. None was repeated with the hybrid's own step, which is used here. That step is calculated in our DFT code, and is taken to be the same in VASP."}, "notes": ["Charges from +1 to −1 were calculated, in a supercell of 48 atoms whose images lie 11.0 Å apart. There, at one mean-value k-point, away from Γ, VASP relaxed ten defect structures with PBEsol, and then, with r²SCAN, the best at each charge that the defect held. A relaxation stops, often at its first step in the second functional, once it is predicted to gain under 4 meV more in the first or 8 meV in the second, and that gain is counted. One that runs out of steps may have up to 50 meV left. The size correction (after Kumagai and Oba) uses a static permittivity of 19.4.", "Only the nearest neighbours are listed, so longer bonds may be left out.", "A shallow level's depth isn't the hybrid's own, since the model takes its mass and permittivity from the study in r²SCAN."], "caution": "Some of these results are doubtful; see the notes after them.", "values": {"host_band_gap_eV": 0.47, "stable_charges": null, "transition_levels": [{"charges": "+1/0", "above_valence_band_eV": 0.44, "below_conduction_band_eV": 0.03, "kind": "shallow donor"}]}, "structure": {"cell": {"a": 6.342}, "sites": [["Sc", "4a", 0, 0, 0], ["Pd", "4c", 0.25, 0.25, 0.25], ["Sb", "4b", 0.5, 0.5, 0.5]], "relaxed_in": "r²SCAN", "starting_structure": "a calculated one from the Materials Project"}, "ground_state": {"method": "r²SCAN", "program": "our DFT code", "energy_above_hull_meV_per_atom": 0, "magnetic_order": "none"}, "notes_on_the_results": {"notes": ["VASP then ran HSE06 on two of the defect's structures and on the perfect cell, with the atoms held. Those are the states that were stable in r²SCAN or might become so, and the hybrid hasn't tested any other charge. The valence-band top is the perfect cell's highest level, moved by HSE06's own step from its k-point to the true top, and the gap of 0.5 eV is HSE06's by our DFT code. These values leave out spin–orbit coupling, which narrows the ground state's gap by 0.06 eV. The step from the perfect cell's highest filled level to the valence-band top is 0.63 eV, by two HSE06 runs in our DFT code on r²SCAN's structures: the perfect supercell at its one k-point, and the crystal's own cell on a k-mesh. Having only one k-point shifts that level, usually downwards through the exact exchange, and counting the step from it cancels that error.", "The level (+1/0) is shallow: no deeper state of its electron was found, and a hydrogen-like model with a calculated band mass of 0.82 free-electron masses binds it by roughly 0.03 eV.", "Counting from the valence-band top, the study from r²SCAN's energies, in the same gap, has (+1/0) shallow, about 0.03 eV from the conduction-band bottom by a hydrogen-like model.", "At a charge of +1, it has 4 Pd at 2.75 Å and 6 Sc at 3.21 Å, where Sb had 4 Pd at 2.75 Å and 6 Sc at 3.17 Å.", "In HSE06 some of the charge is in a band at a charge of 0, so that state is left out.", "This method can miss carriers that trap themselves on low-spin Co in its oxides, so it may miss one on Pd here, and a shallow level may in truth be deep. At a charge of −1 the extra electrons spread widely from each of the search's usual starting structures that settled in PBEsol, whose conduction band lies too low. So four distorted starting structures were relaxed again at a k-point where that band lies 0.43 eV higher. None gave a settled structure with those electrons localised in the gap. A DX centre isn't ruled out.", "These further numbers aren't settled. A state at a charge of 0 isn't counted, since some of the charge is in a band. If it is counted, then by HSE06's own states, at +1 and 0, (+1/0) lies 0.18 eV below the conduction-band bottom. The energy of so spread an electron depends on the cell. At its one k-point, the perfect crystal's lowest empty level lies 0.06 eV above the conduction-band bottom, and the electron gains up to 0.13 eV by exchange with itself.", "This study doesn't settle the stable charges, so no value is given for them.", "The remaining notes are on the crystal's structure and ground state.", "Without spin–orbit coupling, a narrow gap in r²SCAN of a compound of Sb, Te, Hg or Tl can be too wide as well as too narrow."]}, "run_times": {"this_property": ["Our DFT code, r²SCAN single point (3 atoms, 5×5×5 k-mesh): 5 s on 4 vCPUs (AMD EPYC).", "Our DFT code, HSE06 single point with band energies (3 atoms, 6×6×6 k-mesh, bands at 1 k-point): 17 s on 16 vCPUs (AMD EPYC).", "Our DFT code, r²SCAN single point with band energies (3 atoms, 7×7×7 k-mesh, bands at 4 k-points): 6 s on 4 vCPUs (AMD EPYC).", "Our DFT code, r²SCAN DFPT Γ-point phonons, permittivity and Born charges with their ground state (3 atoms, 7×7×7 k-mesh, further k-points of its own for the field's response): 25 s on 4 vCPUs (AMD EPYC).", "pydefect, finite-size charge corrections, 10 runs: 2 to 3 s each on 4 vCPUs, summing to 26 s.", "Our DFT code, HSE06 single point of the perfect supercell for the step to the valence-band top (48 atoms, 1 k-point): 14 s on 16 vCPUs (Intel Xeon).", "Our DFT code, HSE06 single point with band edges for the step to the valence-band top (3 atoms, 392 k-points): 8 s on 16 vCPUs (Intel Xeon).", "Its runs, timed or not, include those on the perfect crystal, and the semilocal search for the defect's structures."]}}